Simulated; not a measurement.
{"formula": "NiCoS4", "space_group": "C2/m", "property": "one free layer's structure and bands, and the energy to peel it off the crystal", "method": {"name": "r²SCAN+rVV10", "program": "dft", "known_error": "Layers with moments or a Hubbard U are all but untested against measurement, and in our tests of r²SCAN+rVV10 on others its exfoliation energies lay within the wide scatter of measurements for three crystals and 35% under the one measurement for a fourth, and of gapless layers only graphene has been compared, whose work function it put 0.3 eV too low."}, "notes": ["Energies are for each Å² that the layer has in the crystal.", "The layer's values leave out spin–orbit coupling.", "r²SCAN can give a metal moments that the real one lacks, so the layer's may be false, and so may the bands that it has with them.", "The shortest contact between the crystal's layers is S–S.", "The layer was relaxed with about 14 Å of vacuum between its images, keeping its symmetry, and wasn't tested for distortions or unstable vibrations. Its cell is converged to about 0.3% by its stress, with any steps made between relaxations in fixed cells.", "The space group and the ground state are the bulk crystal's, as are the sizes of the errors in the later notes, though their warnings about the method hold for the layer too."], "caution": "Some of these results are doubtful; see the notes after them.", "values": {"exfoliation_energy_meV_per_Å2": 39.7, "exfoliation_energy_meV_per_atom": 128, "exfoliation_energy_without_relaxing_the_layer_meV_per_Å2": 48.8, "exfoliation_energy_from_a_better_stacking_meV_per_Å2": 40.5, "layer_band_gap_eV": 0.0, "layer_states_at_fermi_level_per_eV_per_atom": 0.49, "layer_work_function_eV": 6.2, "layer_magnetic_order": "ferromagnetic", "layer_net_moment_μB_per_formula_unit": 0.36, "layer_thickness_between_outermost_nuclei_Å": 2.51, "layer_strain_when_freed_percent": {"least": -4.0, "greatest": -3.2}, "layer_spacing_in_the_crystal_Å": 4.7, "shortest_contact_between_layers_Å": 3.09}, "structure": {"free_layer": {"layer_group_in_its_standard_setting": "p2/m11", "cell": {"a": 3.23, "b": 5.559, "gamma": 90.0}, "columns": ["element", "x", "y", "height_Å", "moment_within_its_sphere_μB"], "atoms": [["Ni", 0.0, 0.0, 0.0, -0.04], ["Co", 0.5, 0.5, 0.0, 0.24], ["S", 0.0, 0.3366, -1.254, 0.03], ["S", 0.5, 0.8329, -1.237, 0.03], ["S", 0.5, 0.1671, 1.237, 0.03], ["S", 0.0, 0.6634, 1.254, 0.03]], "relaxed_in": "r²SCAN+rVV10"}, "bulk_crystal": {"cell": {"a": 11.06, "b": 3.338, "c": 5.792, "beta": 121.84}, "sites": [["Ni", "2a", 0, 0, 0], ["Co", "2d", 0, 0.5, 0.5], ["S", "4i", 0.121, 0, 0.4581], ["S", "4i", 0.3793, 0, 0.0483]], "relaxed_in": "r²SCAN+rVV10", "starting_structure": "a calculated one from the Alexandria database"}}, "ground_state": {"method": "r²SCAN+rVV10", "program": "dft", "energy_above_hull_meV_per_atom": 100, "magnetic_order": "none"}, "notes_on_the_results": {"notes": ["By an estimate from runs of rigid layers, the crystal would gain 0.8 meV/Å² by sliding its layers to another stacking.", "Unlike the crystal, the free layer has moments, from a start with parallel spins, which alone was tried.", "The remaining notes are on the crystal's structure and ground state.", "Another structure of this formula, one from the Materials Project in space group P2_1/c, lies 94 meV per atom below the crystal."]}, "run_times": {"this_property": ["r²SCAN+rVV10 single point, 11 runs (6 atoms): from 13 s (170 k-points, spin-polarised, cell with vacuum) to 39 s (2,380 k-points) on 16 vCPUs (Intel Xeon), summing to 5.3 min.", "r²SCAN+rVV10 single point (6 atoms, 170 k-points, cell with vacuum): 36 s on 4 vCPUs (Intel Xeon).", "r²SCAN+rVV10 relaxation in a fixed cell, 6 runs (6 atoms, 170 k-points, spin-polarised, cell with vacuum): from 16 s (3 steps) to 36 s (7 steps) on 16 vCPUs (Intel Xeon), summing to 2.4 min.", "r²SCAN+rVV10 single point with band energies (6 atoms, 170 k-points, bands at 196 k-points, spin-polarised, cell with vacuum): 25 s on 16 vCPUs (Intel Xeon).", "Together these used 2.2 vCPU-hours."]}}